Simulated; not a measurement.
{"formula": "BiMgIO6", "space_group": "P312", "property": "effective masses", "method": {"name": "r²SCAN without spin–orbit coupling or phonons, as the bare bands' conductivity masses, averaged over each edge's carriers at 300 K", "program": "The DFT code and BoltzTraP2 26.3.1", "known_error": "Without spin–orbit coupling, masses in compounds of Tl, Pb, Bi, Po or At can be far off, and in our tests on two lead chalcogenides were about four times the measured ones or more."}, "notes": ["A carrier's mass is the harmonic mean over directions.", "The distance to the next band is the least at one k-point, among the states within 0.1 eV of the edge.", "Spin–orbit coupling on its heavy atoms can change the masses markedly.", "Coordinates of k are in the reciprocal axes of the conventional cell.", "The remaining notes are on the crystal's structure and ground state.", "With spin–orbit coupling a gap in r²SCAN is usually too narrow, so it needn't be nearer the real one than the gap without."], "structure": {"cell": {"a": 5.225, "c": 4.936}, "sites": [["Bi", "1a", 0, 0, 0], ["Mg", "1d", "1/3", "2/3", 0.5], ["I", "1f", "2/3", "1/3", 0.5], ["O", "6l", 0.3796, 0.0252, 0.7151]], "relaxed_in": "r²SCAN", "starting_structure": "a calculated one from the Alexandria database"}, "values": {"electron_mass_mₑ": 0.69, "electron_masses_by_direction_mₑ": {"in the ab plane": 0.72, "along c": 0.64}, "electron_density_of_states_mass_mₑ": 1.1, "effective_density_of_conduction_states_at_300_K_per_cm3": 2.7e+19, "conduction_bottom_at": "near k = (0.66, −0.32, 0.24)", "distance_to_the_next_conduction_band_eV": 2.34, "hole_mass_mₑ": 0.71, "hole_masses_by_direction_mₑ": {"in the ab plane": 0.83, "along c": 0.56}, "hole_density_of_states_mass_mₑ": 1.1, "effective_density_of_valence_states_at_300_K_per_cm3": 2.9e+19, "valence_top_at": "near k = (0.66, −0.33, 0.16)", "distance_to_the_next_valence_band_eV": 0.94}, "ground_state": {"method": "r²SCAN", "program": "dft", "energy_above_hull_meV_per_atom": 0, "magnetic_order": "none"}, "notes_on_the_results": {"notes": ["The remaining notes are on the crystal's structure and ground state.", "Without spin–orbit coupling, a wide gap in r²SCAN of an oxide of Bi is typically within about 10% of the measured edge of absorption."]}, "run_times": {"this_property": ["r²SCAN single point with band energies, 4 runs (9 atoms, 96 k-points): from 7 s (bands at 2 k-points) to 29 s (bands at 211 k-points) on 4 vCPUs, summing to 60 s.", "r²SCAN single point with band energies, 2 runs (9 atoms, 96 k-points, bands at 320 k-points): 9 to 11 s each on 16 vCPUs.", "BoltzTraP2, band interpolation and Boltzmann transport (9 atoms, 2 bands, 403 irreducible k-points): 7 s on 4 vCPUs (Intel Xeon).", "Together these used 9.8 vCPU-minutes."]}}